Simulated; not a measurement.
{"material": "amorphous Co₇₃Zr₂₀Cr₇", "nominal_atomic_percent": {"Co": 73.0, "Cr": 7.0, "Zr": 20.0}, "how_its_cells_were_made": "The learned potential PET-OMat-S 1.0 cooled 4 melts of about 100 atoms (starting temperature 1700 to 1900 K) at 13 to 15 K/ps, with its pressure corrected to DFT's, to 45% of their starting temperature, and then to 300 K in a few ps. VASP, in r²SCAN at one k-point, with collinear spin from a ferromagnetic start, then relaxed each glass's atoms and volume at 0 K. So fast a quench leaves more disorder than a real glass has, and the composition may really crystallise or unmix.", "cell": "Number 4 of 4. One cell's values scatter about the glass's.", "atoms_in_the_cell": {"Co": 74, "Cr": 7, "Zr": 20}, "structure": {"method": "A learned potential's quench, relaxed in r²SCAN by VASP.", "cubic_cell_side_angstrom": 11.034, "positions_angstrom": {"Co": [[7.98, 7.89, 7.02], [5.14, 8.87, 3.71], [10.1, 5.55, 3.77], [10.34, 8.58, 9.62], [6.8, 4.26, 5.99], [3.4, 5.9, 8.57], [4.18, 1.56, 4.34], [0.27, 2.5, 9.0], [3.43, 8.06, 5.03], [3.71, 8.52, 7.56], [10.08, 10.19, 0.35], [4.94, 1.87, 9.13], [0.95, 3.02, 6.75], [9.54, 0.33, 5.04], [4.83, 10.75, 2.42], [2.77, 10.05, 3.6], [2.21, 3.18, 4.49], [8.89, 5.82, 1.7], [0.71, 4.9, 8.33], [7.1, 0.82, 9.17], [4.67, 6.26, 0.48], [3.12, 10.43, 0.85], [8.95, 1.84, 3.48], [3.79, 1.64, 0.32], [7.4, 3.21, 8.51], [3.25, 2.15, 6.72], [8.58, 8.34, 0.76], [3.11, 5.48, 4.58], [8.16, 4.17, 3.86], [6.83, 6.9, 2.22], [4.2, 3.92, 0.34], [7.65, 2.5, 1.74], [10.17, 7.28, 5.54], [2.43, 5.49, 10.61], [8.63, 9.21, 4.96], [1.26, 9.52, 10.76], [2.9, 8.34, 1.83], [9.42, 10.19, 2.74], [8.11, 4.24, 10.82], [8.14, 2.36, 5.57], [10.54, 3.12, 4.66], [3.31, 0.08, 9.06], [9.94, 6.79, 7.87], [9.69, 3.68, 2.15], [5.82, 4.65, 10.02], [4.49, 3.69, 5.37], [5.76, 5.18, 4.06], [10.96, 10.96, 9.21], [0.85, 10.34, 2.18], [2.65, 5.73, 1.81], [7.72, 10.66, 6.7], [6.2, 9.07, 5.75], [8.64, 10.26, 9.42], [0.83, 5.06, 5.45], [1.0, 4.61, 2.97], [0.94, 6.95, 9.57], [1.65, 9.43, 5.96], [6.27, 2.86, 3.93], [7.31, 9.09, 2.95], [2.3, 3.26, 1.36], [3.97, 3.84, 2.95], [6.35, 2.5, 10.84], [7.94, 8.02, 9.38], [1.5, 0.75, 7.65], [9.87, 1.11, 1.55], [1.62, 9.49, 8.36], [5.5, 6.97, 9.16], [5.16, 11.01, 10.6], [2.82, 1.22, 2.51], [9.49, 7.79, 3.05], [11.01, 9.52, 4.29], [9.62, 4.16, 8.97], [5.35, 1.99, 2.0], [2.78, 4.55, 6.75]], "Cr": [[7.16, 6.39, 10.94], [9.54, 6.3, 10.25], [6.29, 4.54, 1.7], [4.49, 6.73, 3.0], [5.09, 4.16, 7.82], [7.49, 5.68, 8.29], [0.55, 2.14, 2.68]], "Zr": [[7.42, 0.02, 0.97], [1.16, 0.8, 4.99], [10.26, 9.5, 7.09], [6.81, 0.24, 4.17], [1.15, 1.13, 0.11], [1.61, 7.06, 6.97], [2.68, 3.17, 9.18], [5.05, 6.55, 6.39], [3.27, 8.18, 10.07], [3.91, 10.58, 6.07], [1.33, 7.32, 3.84], [9.17, 1.9, 10.42], [7.68, 6.75, 4.65], [5.95, 9.55, 8.49], [9.41, 4.64, 6.48], [9.56, 1.47, 7.42], [0.25, 7.53, 1.05], [0.19, 4.32, 0.21], [6.0, 1.74, 6.77], [5.66, 8.69, 0.81]]}}, "density": {"method": "The volume that VASP's r²SCAN gave after the learned potential's quench.", "known_error": "Against 31 measured amorphous metals it was 3% high on average, and its root-mean-square error in a change was 9%.", "g_per_cm3": 8.1}}